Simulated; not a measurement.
{"formula": "Cu2CoSiS4", "space_group": "Pmn2_1", "property": "orbital make-up of the electronic states", "method": {"name": "r²SCAN, with Löwdin's projections of the states", "program": "our DFT code", "known_error": "In our tests on 61 crystals, our DFT code and VASP agreed within 0.05 eV on a centre and 1 point on a share nine times in ten, but another choice of orbitals often changes a share by 10 to 60% of itself, and typically moves a centre by 0.1 eV, or by 0.3 for an early metal's d and 0.7 for a metal's p."}, "notes": ["Our DFT code projects the states on free atoms' orbitals, made orthogonal by Löwdin's method, and our own script averages over energy, so counts and shares are approximate.", "A shell's centre is the mean energy of the middle 80% of its filled states, over all its element's atoms, and its marks are the means around their 10% and 90% points. Its count includes its share of the bonds, so a formally empty shell has one too.", "Energies are from the valence-band top, and states are counted down to −12 eV, or −17 for Si 3p and S 3p. A shell may have gaps between its marks, so its centre is a mean and needn't be a level. Weight in a distant band can pull a mark far out, and the centre too.", "The shares of the highest filled and the lowest empty state are means over any states that are degenerate with them. Those within 0.3 eV can differ, since a flatter band nearby can outweigh that state.", "The rest of the states lies in shells that aren't named, such as most elements' outer s, or in no orbital, as between the atoms. Most metals' empty p shells aren't projected on, so their neighbours' counts and shares take in part of that weight.", "The remaining notes are on the crystal's structure and ground state.", "r²SCAN can choose the wrong magnetic order, or give one to a crystal that really has none."], "caution": "The crystal's structure or ground state is in some doubt; see the notes after the results.", "values": {"filled_shells": {"Cu 3d": {"electrons_per_atom": 9.7, "centre_eV": -2.0, "lower_mark_eV": -4.1, "upper_mark_eV": -0.8}, "Co 3d": {"electrons_per_atom": 7.5, "centre_eV": -2.91, "lower_mark_eV": -5.2, "upper_mark_eV": -1.1}, "Si 3p": {"electrons_per_atom": 2.2, "centre_eV": null, "lower_mark_eV": null, "upper_mark_eV": -2.6}, "S 3p": {"electrons_per_atom": 4.8, "centre_eV": -4.44, "lower_mark_eV": -6.8, "upper_mark_eV": -1.1}}, "shares_within_0.3_eV_of_the_valence_band_top_percent": {"S 3p": 42, "Cu 3d": 39, "Co 3d": 14, "Si 3p": 1, "the rest": 4}, "shares_within_0.3_eV_of_the_conduction_band_bottom_percent": {"Co 3d": 69, "S 3p": 15, "Cu 3d": 4, "Si 3p": 3, "the rest": 9}, "shares_of_the_highest_filled_state_percent": {"S 3p": 47, "Cu 3d": 37, "Co 3d": 13, "the rest": 2}, "shares_of_the_lowest_empty_state_percent": {"Co 3d": 70, "S 3p": 11, "Si 3p": 5, "Cu 3d": 4, "the rest": 11}}, "structure": {"cell": {"a": 7.284, "b": 6.354, "c": 6.088}, "sites": [["Cu", "4b", 0.2479, 0.1743, 0], ["Co", "2a", 0, 0.3458, 0.4861], ["Si", "2a", 0, 0.67, 0.9883], ["S", "2a", 0, 0.3551, 0.8653], ["S", "2a", 0, 0.6745, 0.342], ["S", "4b", 0.2404, 0.8338, 0.8722]], "relaxed_in": "r²SCAN", "starting_structure": "a calculated one from the Open Quantum Materials Database"}, "ground_state": {"method": "r²SCAN", "program": "our DFT code", "energy_above_hull_meV_per_atom": 0, "magnetic_order": "antiferromagnetic"}, "notes_on_the_results": {"notes": ["Part of Si 3p lies far down, among the s bands, which pull its lower mark down to −14.3 eV, and can pull its centre too, which comes out at −7.97 eV, so neither is given as a value.", "The remaining notes are on the crystal's structure and ground state.", "Without a U, the gap in r²SCAN of a compound with moments on an open d shell can be several times too narrow."]}, "run_times": {"this_property": ["Our DFT code, r²SCAN single point with density of states (32 atoms, 4×4×4 k-mesh, 8×8×8 k-mesh for the density of states, spin-polarised): 9.0 min on 16 vCPUs (AMD EPYC)."]}}